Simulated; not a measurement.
{"formula": "YZr2Rh2", "space_group": "I4/mmm", "property": "electric field gradients and quadrupole couplings", "method": {"name": "r²SCAN", "program": "dft", "known_error": "In our tests on 74 crystals, 83 quadrupole couplings of various elements lay typically 10% from the measured ones, and within 25% four times in five, though small ones can be far off."}, "notes": ["The gradients are for atoms at rest. Vzz is the tensor's principal value of largest size. A coupling is the size of eQVzz/h, for the isotope's tabulated quadrupole moment Q (Stone, IAEA, INDC(NDS)-0833, 2021)."], "caution": "Some of these results are doubtful; see the notes after them.", "values": {"sites": {"Y": {"Vzz_1e21_V_per_m2": 2.36, "asymmetry": 0.0}, "Zr": {"Vzz_1e21_V_per_m2": 7.98, "asymmetry": 0.0, "Vzz_axis": "along c", "isotope": "91Zr", "quadrupole_coupling_size_MHz": 34.0, "highest_NQR_line_MHz": 10.2}, "Rh": {"Vzz_1e21_V_per_m2": -7.45, "asymmetry": 0.0}}}, "structure": {"cell": {"a": 4.52, "c": 10.699}, "sites": [["Y", "2a", 0, 0, 0], ["Zr", "4d", 0, 0.5, 0.25], ["Rh", "4e", 0, 0, 0.3812]], "relaxed_in": "r²SCAN", "starting_structure": "a guess, made by putting other elements into a known structure and scaling its cell"}, "ground_state": {"method": "r²SCAN", "program": "dft", "energy_above_hull_meV_per_atom": 92, "magnetic_order": "none"}, "notes_on_the_results": {"notes": ["At Y and Rh, a coarser mesh of k-points may change the gradient by up to a quarter, or by 0.04 × 10²¹ V/m² where it is small."]}, "run_times": {"this_property": ["r²SCAN single point with electric field gradients, 2 runs (5 atoms): 15 s (1,600 k-points) and 25 s (3,888 k-points) on 4 vCPUs (AMD EPYC)."]}}